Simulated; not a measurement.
{"formula": "Na2PdCl5", "space_group": "Cmcm", "property": "plasma frequency and Fermi velocity", "method": {"name": "r²SCAN+rVV10", "program": "The DFT code and BoltzTraP2 26.3.1", "known_error": "In our tests on 28 metals, its plasma frequencies missed the measured ones by 13% in the median and were mostly too high, most of all in the magnets Fe and FeSn, at 1.7 and 2.6 times the measured."}, "notes": ["BoltzTraP2 interpolated the bands from 276 irreducible k-points. The sums over the Fermi surface are at 300 K, without spin–orbit coupling. The plasma frequency is Drude's, unscreened. All electrons are taken to have one mean free path λ, which isn't calculated. Correlations that make electrons heavier are left out."], "caution": "Some of these results are doubtful; see the notes after them.", "values": {"plasma_frequency_eV": 2.36, "rms_fermi_velocity_1e5_m_per_s": 8.38, "resistivity_times_mean_free_path_1e-16_ohm_m2": 73.8, "lowest_plasma_frequency_eV": 0.1, "highest_plasma_frequency_eV": 4.08, "resistivity_times_mean_free_path_along_best_axis_1e-16_ohm_m2": 24.7, "resistivity_times_mean_free_path_along_worst_axis_1e-16_ohm_m2": null}, "structure": {"cell": {"a": 5.227, "b": 12.651, "c": 12.08}, "sites": [["Na", "8f", 0, 0.163, 0.0776], ["Pd", "4c", 0, 0.816, 0.25], ["Cl", "4c", 0, 0.3104, 0.25], ["Cl", "8f", 0, 0.0547, 0.6162], ["Cl", "8f", 0, 0.3133, 0.6099]], "relaxed_in": "r²SCAN+rVV10", "starting_structure": "a calculated one from the Open Quantum Materials Database"}, "ground_state": {"method": "r²SCAN+rVV10", "program": "dft", "energy_above_hull_meV_per_atom": 40, "magnetic_order": "none"}, "notes_on_the_results": {"notes": ["The plasma frequency is 4.08 eV along a, 0.25 along c and 0.10 along b, with a root mean square of 2.36. On their own k-mesh, these sums have 0.076 states per eV and atom at the Fermi level.", "The resistivity times λ is 24.7 × 10⁻¹⁶ Ω m² along a, 6300 along c and 44000 along b, with a harmonic mean of 73.8. A product of over 999 isn't given as a value, since it is only rough, and the k-mesh's noise can make it far too low.", "A plasma frequency under 0.2 eV may be mostly the k-mesh's noise.", "Its free electrons move almost only along one direction. Such a metal often opens a gap by a Peierls distortion, which needs a larger cell or less symmetry than the relaxation allows.", "The remaining notes are on the crystal's structure and ground state.", "In our runs, under 1% of the halogen-rich crystals that began from a measured structure were metals without moments. So the real crystal may distort, split its valences or take moments, and have a gap, though HSE06 seldom opened one in such a metal's own structure."]}, "run_times": {"this_property": ["r²SCAN+rVV10 single point with band energies, 5 runs (16 atoms, 144 k-points): from 23 s (bands at 124 k-points) to 32 s (bands at 320 k-points) on 16 vCPUs (Intel Xeon), summing to 2.1 min.", "BoltzTraP2, band interpolation and Boltzmann transport, 3 runs (16 atoms, 2 bands): from 2 s (50 irreducible k-points) to 3 s (276 irreducible k-points) on 4 vCPUs (AMD EPYC), summing to 7 s.", "Together these used 35 vCPU-minutes."]}}